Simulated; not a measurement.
{"formula": "Sr3Ga2O5Cl2", "space_group": "P2_12_12_1", "property": "Bader charges", "method": {"name": "r²SCAN, with Bader's analysis of the density", "program": "our DFT code", "known_error": "In our tests on over 100 crystals, our DFT code's and VASP's mean charges of an element differed by 0.01 e in the median, and by about 0.3 e at most, in perchlorates, where our DFT code's match a calculation with all the electrons."}, "notes": ["A Bader charge is not an oxidation state: in a salt it's usually smaller, and in an alloy it also counts how the atoms share the space.", "Our own script averages the atoms' charges, and gives any maximum of the density on a bond between two like atoms of a non-metal or metalloid to those atoms.", "The remaining notes are on the crystal's structure and ground state.", "A measured crystal that otherwise matches it is reported with a distortion to a lower symmetry, which the calculated one lacks.", "The gap in r²SCAN is typically 20 to 30% too narrow, by our tests."], "values": {"mean_charges_e": {"Sr": 1.64, "Ga": 1.9, "O": -1.41, "Cl": -0.84}, "mean_basin_volumes_Å3": {"Sr": 18.1, "Ga": 9.2, "O": 16.5, "Cl": 32.0}}, "structure": {"cell": {"a": 9.559, "b": 9.566, "c": 9.585}, "sites": [["Sr", "4a", 0.0007, 0.2253, 0.416], ["Sr", "4a", 0.0827, 0.9583, 0.7445], ["Sr", "4a", 0.2261, 0.5846, 0.4866], ["Ga", "4a", 0.095, 0.8931, 0.4049], ["Ga", "4a", 0.103, 0.0901, 0.1044], ["O", "4a", 0.011, 0.9687, 0.9923], ["O", "4a", 0.0311, 0.4871, 0.9894], ["O", "4a", 0.0316, 0.7218, 0.3417], ["O", "4a", 0.1587, 0.0221, 0.2775], ["O", "4a", 0.2346, 0.8403, 0.5294], ["Cl", "4a", 0.1731, 0.2668, 0.6844], ["Cl", "4a", 0.2139, 0.6577, 0.7979]], "relaxed_in": "r²SCAN", "starting_structure": "a measured one from the Crystallography Open Database"}, "ground_state": {"method": "r²SCAN", "program": "our DFT code", "energy_above_hull_meV_per_atom": 0, "magnetic_order": "none"}, "notes_on_the_results": {"notes": ["The remaining notes are on the crystal's structure and ground state.", "The crystal's relaxation began in space group P2_1 with 48 atoms in the primitive cell, and ended within 0.03 Å of the higher symmetry of space group P2_12_12_1."]}, "run_times": {"this_property": ["Our DFT code, r²SCAN single point with Bader charges (48 atoms, 54 k-points): 66 s on 16 vCPUs (AMD EPYC)."]}}